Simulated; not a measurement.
{"formula": "Ba2PuTcO6", "space_group": "Fm-3m", "property": "band gap", "method": {"name": "HSE06, without phonons or spin–orbit coupling", "program": "dft", "known_error": "We have no test on such magnets, and in our tests on four magnetic dioxides of actinides HSE06 missed the measured gap by 0.3 eV on average."}, "notes": ["Whether the gap is direct is judged in the zone of the magnetic cell, which is twice as large as the crystal's primitive cell and folds its bands.", "Excitations within a partly filled d shell can absorb light far below this gap.", "HSE06 with spin–orbit coupling isn't set up here for magnets.", "Spin–orbit coupling, which is left out, splits a partly filled f shell, and may change this gap markedly.", "The remaining notes are on the crystal's structure and ground state.", "A partly filled 5f shell has several states in r²SCAN, and a calculation can end in one that is up to 0.1 eV per atom above the lowest, with another gap and another ranking of the magnetic orders.", "r²SCAN puts the filled 5f levels of plutonium too high and the empty ones too low, so the real gap may be much wider than r²SCAN's, as it was by 1.5 to 2 eV in our tests of three dioxides.", "r²SCAN can choose the wrong magnetic order, or give one to a crystal that really has none."], "caution": "The crystal's structure or ground state is in some doubt; see the notes after the results.", "structure": {"cell": {"a": 8.44}, "sites": [["Ba", "8c", 0.25, 0.25, 0.25], ["Pu", "4a", 0, 0, 0], ["Tc", "4b", 0.5, 0.5, 0.5], ["O", "24e", 0.2612, 0, 0]], "relaxed_in": "r²SCAN", "starting_structure": "a calculated one from the Alexandria database"}, "values": {"band_gap_eV": 2.71, "gap_type": "indirect", "least_direct_gap_eV": 2.76, "band_gap_with_spin_orbit_eV": null}, "ground_state": {"method": "r²SCAN", "program": "dft", "energy_above_hull_meV_per_atom": 6, "band_gap_eV": 1.12, "magnetic_order": "antiferromagnetic"}, "notes_on_the_results": {"notes": ["The remaining notes are on the crystal's structure and ground state.", "The ground state's moments on plutonium are the spins alone, without the orbital moments that spin–orbit coupling brings. The real moments on plutonium, and their order, may be quite different, or they may vanish.", "In its magnetic order, a distortion strains the crystal by up to 0.2% and shifts atoms by up to 0.03 Å, which is averaged out in the structure that is given."]}, "run_times": {"this_property": ["HSE06 single point with band energies, 2 runs (20 atoms, 36 k-points, bands at 3 k-points, spin-polarised): 4.5 to 7.5 min each on 16 vCPUs.", "PBEsol+U single point, 2 runs (20 atoms, 16 k-points, spin-polarised): 20 to 24 s each on 4 vCPUs (Intel Xeon).", "PBEsol+U search for the lowest filling of the orbitals (20 atoms, 16 k-points, spin-polarised, light settings): 54 s on 4 vCPUs (Intel Xeon).", "Together these used 3.3 vCPU-hours."]}}